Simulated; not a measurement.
{"formula": "MnNbPdSe4", "space_group": "Cm", "property": "electric field gradients and quadrupole couplings", "method": {"name": "r²SCAN", "program": "dft", "known_error": "In our tests on 74 crystals, none a known magnet or with a U, 83 quadrupole couplings lay typically 10% from the measured ones, but small ones can be far off, and in four salts with nearly degenerate d orbitals Fe's Mössbauer splittings were mostly 1.6 to 3 times too large."}, "notes": ["The gradients are for atoms at rest. Vzz is the tensor's principal value of largest size. A coupling is the size of eQVzz/h, for the isotope's tabulated quadrupole moment Q (Stone, IAEA, INDC(NDS)-0833, 2021). A site's number counts its element's sites in the structure's order.", "The gradients are those of the magnetic state, whose order, uneven filling of the orbitals or slight distortion can give a site a gradient or an asymmetry that the structure's symmetry forbids. Where it makes a site's atoms differ, the largest is given. An NQR line leaves out the hyperfine field of that order, which would split it.", "The remaining notes are on the crystal's structure and ground state.", "Without a U, r²SCAN can turn an insulating sulfide or selenide with moments into a metal, as r²SCAN did GaV₄S₈ in our tests, though most such metals had no gap in HSE06 either.", "r²SCAN can give a metal moments that are too large, or that the real one lacks, and can choose the wrong order."], "caution": "Some of these results are doubtful; see the notes after them.", "structure": {"cell": {"a": 13.757, "b": 3.532, "c": 6.754, "beta": 116.57}, "sites": [["Mn", "2a", 0, 0, 0], ["Pd", "2a", 0.2258, 0, 0.1184], ["Nb", "2a", 0.7455, 0, 0.7857], ["Se", "2a", 0.0959, 0, 0.7038], ["Se", "2a", 0.3648, 0, 0.7018], ["Se", "2a", 0.6354, 0, 0.2719], ["Se", "2a", 0.8709, 0, 0.1914]], "relaxed_in": "r²SCAN", "starting_structure": "a calculated one from the Open Quantum Materials Database"}, "values": {"sites": {"Mn": {"Vzz_1e21_V_per_m2": -2.51, "asymmetry": 0.67, "isotope": "55Mn", "quadrupole_coupling_size_MHz": 20.0, "highest_NQR_line_MHz": 5.6}, "Pd": {"Vzz_1e21_V_per_m2": null}, "Nb": {"Vzz_1e21_V_per_m2": 7.52, "asymmetry": 0.73, "Vzz_axis": "at 28° to its shortest bond (to Se)", "isotope": "93Nb", "quadrupole_coupling_size_MHz": 58.2, "highest_NQR_line_MHz": 9.27}, "Se1": {"Vzz_1e21_V_per_m2": 13.5, "asymmetry": 0.21}, "Se2": {"Vzz_1e21_V_per_m2": -7.76, "asymmetry": 0.93}, "Se3": {"Vzz_1e21_V_per_m2": -10.6, "asymmetry": 0.05}, "Se4": {"Vzz_1e21_V_per_m2": -12.7, "asymmetry": 0.31}}}, "ground_state": {"method": "r²SCAN", "program": "dft", "energy_above_hull_meV_per_atom": 118, "magnetic_order": "antiferromagnetic"}, "notes_on_the_results": {"notes": ["In 10²¹ V/m², Vzz comes out as −7.09 (asymmetry 0.08) at Pd. That isn't given as a value, since it's what is left of large parts that cancel, on which our codes have disagreed.", "By Löwdin's projections, Nb's d orbitals hold 4.06 electrons, and dxy + dx²−y² − (dxz + dyz)/2 − dz² is +0.10, with z along the axis of Vzz. These counts move charge from anions to cations, so they compare only between sites with like neighbours, and to about 0.03 electron. A positive imbalance makes Vzz more positive, but uneven p orbitals, which aren't counted, often outweigh it.", "At Mn, Se1, Se2, Se3 and Se4, a coarser mesh of k-points may change the gradient by up to a quarter, or by 0.04 × 10²¹ V/m² where it is small.", "Where the asymmetry is near 1, Vzz's sign and axis say little.", "The remaining notes are on the crystal's structure and ground state.", "In its magnetic order, a distortion shifts atoms by up to 0.01 Å, which is averaged out in the structure that is given."]}, "run_times": {"this_property": ["r²SCAN single point with electric field gradients, 2 runs (14 atoms, spin-polarised): 1.8 min (336 k-points) and 4.3 min (720 k-points) on 16 vCPUs (AMD EPYC).", "r²SCAN single point (14 atoms, 336 k-points, spin-polarised): 3.4 min on 16 vCPUs (AMD EPYC).", "Together these used 2.5 vCPU-hours."]}}